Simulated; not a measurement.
{"formula": "TlFe(PO4)2", "space_group": "C2/m", "property": "orbital make-up of the electronic states", "method": {"name": "r²SCAN+U (U = 2.5 eV on Fe), with Löwdin's projections of the states", "program": "our DFT code", "known_error": "In our tests on eleven compounds of Cr to Ni, VASP's U, which acts on other orbitals than our DFT code's, gave the d states 1 to 9 points more of the valence edge, in one made the lowest empty state another band's, and moved the d states' centre up by up to 0.4 eV and the anion's p down by up to 0.6 in the five where those were compared, while another choice of orbitals often changes a share by 10 to 60% of itself."}, "notes": ["Our DFT code projects the states on free atoms' orbitals, made orthogonal by Löwdin's method, and our own script averages over energy, so counts and shares are approximate.", "A shell's centre is the mean energy of the middle 80% of its filled states, over all its element's atoms, and its marks are the means around their 10% and 90% points. Its count includes its share of the bonds, so a formally empty shell has one too.", "What a shell has below the lowest energy that is counted, as in the 2s bands of N, O and F, is left out, so its count can be short.", "Energies are from the valence-band top, and states are counted down to −12 eV, or −17 for Tl 6s. A shell may have gaps between its marks, so its centre is a mean and needn't be a level. Weight in a distant band can pull a mark far out, and the centre too.", "The U lowers the filled states of the shell that it acts on and raises the empty ones, so these figures depend on its size.", "The shares of the highest filled and the lowest empty state are means over any states that are degenerate with them. Those within 0.3 eV can differ, since a flatter band nearby can outweigh that state.", "The rest of the states lies in shells that aren't named, such as most elements' outer s, or in no orbital, as between the atoms. Most metals' empty p shells aren't projected on, so their neighbours' counts and shares take in part of that weight.", "These states are calculated without spin–orbit coupling, which would split Tl 6p.", "The remaining notes are on the crystal's structure and ground state.", "In our tests on oxides, the gap in r²SCAN with a U missed measured ones by 0.5 eV on average, and was about as often too wide as too narrow.", "r²SCAN+U can choose the wrong magnetic order, or give one to a crystal that really has none."], "values": {"filled_shells": {"Tl 6s": {"electrons_per_atom": 0.8, "centre_eV": -6.23, "lower_mark_eV": -8.5, "upper_mark_eV": -2.9}, "Tl 6p": {"electrons_per_atom": 0.7, "centre_eV": -4.56, "lower_mark_eV": -7.8, "upper_mark_eV": -2.2}, "Fe 3d": {"electrons_per_atom": 5.6, "centre_eV": -5.92, "lower_mark_eV": -7.8, "upper_mark_eV": -2.0}, "P 3p": {"electrons_per_atom": 1.0, "centre_eV": -5.17, "lower_mark_eV": -7.3, "upper_mark_eV": -2.7}, "O 2p": {"electrons_per_atom": 5.0, "centre_eV": -3.02, "lower_mark_eV": -6.9, "upper_mark_eV": -0.7}}, "shares_within_0.3_eV_of_the_valence_band_top_percent": {"O 2p": 93, "Fe 3d": 4, "the rest": 2}, "shares_within_0.3_eV_of_the_conduction_band_bottom_percent": {"Fe 3d": 75, "Tl 6s": 12, "O 2p": 8, "P 3p": 1, "the rest": 4}, "shares_of_the_highest_filled_state_percent": {"O 2p": 91, "Fe 3d": 6, "the rest": 3}, "shares_of_the_lowest_empty_state_percent": {"Fe 3d": 38, "Tl 6s": 31, "O 2p": 15, "P 3p": 1, "the rest": 15}}, "structure": {"cell": {"a": 7.991, "b": 5.318, "c": 6.783, "beta": 91.23}, "sites": [["Tl", "2a", 0, 0, 0], ["Fe", "2c", 0, 0, 0.5], ["P", "4i", 0.3496, 0, 0.2661], ["O", "4i", 0.2333, 0, 0.4384], ["O", "4i", 0.263, 0, 0.0617], ["O", "8j", 0.0373, 0.2612, 0.7234]], "relaxed_in": "r²SCAN+U (U = 2.5 eV on Fe)", "starting_structure": "a calculated one, made by putting other elements into a structure from the Materials Project or the Crystallography Open Database and relaxing it with the learned potential PET-OMat"}, "ground_state": {"method": "r²SCAN+U", "program": "our DFT code", "energy_above_hull_meV_per_atom": 0, "magnetic_order": "antiferromagnetic"}, "run_times": {"this_property": ["Our DFT code, r²SCAN+U single point with density of states (24 atoms, 72 k-points, 672-point k-mesh for the density of states, spin-polarised): 4.7 min on 16 vCPUs (Intel Xeon)."]}}